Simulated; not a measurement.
{"material": "amorphous Hf₇₀Zr₁₉Nb₁₁ oxide", "nominal_atomic_percent": {"Hf": 22.91, "Nb": 3.6, "O": 67.27, "Zr": 6.22}, "how_its_cells_were_made": "The learned potential PET-MAD-S 1.6 cooled 6 melts of about 100 atoms (starting temperature 4100 to 4300 K) at 89 to 96 K/ps, with its pressure corrected to DFT's, to 45% of their starting temperature, and then to 300 K in a few ps. VASP, in r²SCAN+rVV10 without spin, then relaxed each glass's atoms and volume at 0 K. Springs kept the hot anions from pairing. So fast a quench leaves more disorder than a real glass has, and the composition may really crystallise or unmix.", "cell": "Number 1 of 6. One cell's values scatter about the glass's.", "atoms_in_the_cell": {"Hf": 23, "Nb": 4, "O": 68, "Zr": 6}, "structure": {"method": "A learned potential's quench, last relaxed in r²SCAN+rVV10 by our DFT code.", "cubic_cell_side_angstrom": 10.704, "positions_angstrom": {"Hf": [[3.21, 3.37, 2.44], [1.2, 10.43, 1.38], [9.33, 3.56, 6.5], [7.04, 8.4, 5.09], [9.17, 6.76, 2.11], [0.15, 4.13, 0.97], [6.41, 10.61, 9.18], [9.31, 9.03, 9.68], [10.58, 1.62, 8.79], [7.0, 4.19, 1.76], [6.4, 3.06, 8.57], [5.33, 6.87, 2.1], [2.12, 3.99, 8.26], [3.81, 7.46, 4.91], [1.87, 9.39, 8.11], [7.24, 1.56, 3.85], [3.28, 1.65, 10.4], [1.53, 7.07, 2.69], [2.07, 4.36, 5.18], [4.05, 8.98, 0.04], [7.58, 9.48, 1.9], [4.67, 4.86, 10.36], [9.14, 10.34, 6.54]], "Nb": [[1.54, 6.68, 10.06], [7.69, 6.17, 7.66], [4.43, 0.01, 3.21], [5.69, 4.73, 5.19]], "O": [[9.06, 4.71, 1.65], [5.64, 8.75, 1.46], [0.23, 3.24, 7.66], [7.37, 5.36, 5.76], [7.34, 2.24, 1.86], [0.86, 8.65, 6.45], [3.23, 3.64, 0.4], [0.4, 7.96, 9.28], [2.93, 7.99, 9.16], [3.31, 0.53, 4.68], [10.21, 2.46, 2.05], [9.91, 2.75, 10.28], [4.83, 0.28, 10.47], [7.39, 1.71, 9.66], [4.8, 6.84, 0.07], [1.93, 2.7, 3.92], [4.99, 4.79, 1.76], [6.57, 3.72, 3.75], [0.95, 4.81, 9.86], [4.34, 5.89, 6.23], [3.28, 9.94, 1.87], [9.04, 1.62, 7.39], [7.21, 6.22, 1.9], [0.53, 8.68, 1.97], [6.5, 3.98, 10.5], [7.98, 4.15, 7.99], [10.63, 0.54, 5.52], [5.94, 5.57, 8.53], [6.45, 7.57, 6.91], [5.63, 1.1, 7.76], [5.32, 8.86, 9.09], [3.93, 4.29, 4.17], [0.97, 0.3, 3.29], [10.34, 6.74, 3.77], [9.54, 5.71, 6.9], [8.76, 0.29, 2.55], [7.6, 10.4, 5.25], [8.78, 2.39, 4.83], [8.84, 8.19, 0.77], [6.29, 0.03, 2.83], [0.19, 6.32, 0.94], [1.86, 2.04, 9.06], [10.31, 0.09, 0.02], [4.36, 1.71, 2.35], [5.08, 9.12, 4.46], [1.6, 4.75, 2.31], [2.35, 10.26, 10.14], [3.17, 5.63, 9.07], [8.46, 7.24, 8.93], [7.76, 10.26, 0.04], [1.9, 6.34, 4.73], [5.74, 6.7, 4.24], [5.52, 1.39, 4.82], [2.62, 0.18, 7.04], [3.55, 6.92, 2.92], [3.48, 8.33, 6.75], [2.22, 8.64, 4.07], [1.48, 5.41, 6.95], [10.64, 10.29, 8.25], [0.06, 3.93, 5.04], [2.45, 7.44, 0.77], [5.64, 3.39, 6.53], [8.07, 9.81, 8.24], [7.99, 8.14, 3.34], [8.97, 8.26, 5.99], [4.35, 3.13, 9.02], [1.99, 1.71, 1.2], [2.9, 3.1, 6.57]], "Zr": [[8.77, 1.43, 0.7], [4.57, 7.16, 8.02], [0.07, 6.86, 5.81], [1.63, 10.18, 5.09], [4.23, 1.55, 6.33], [10.69, 2.03, 3.91]]}}, "density": {"method": "The volume that VASP's r²SCAN+rVV10 gave after the learned potential's quench.", "known_error": "It was 4% from the measured density (root mean square) in 45 oxide glasses and dense films.", "g_per_cm3": 8.28}, "thermal_conductivity": {"method": "Calculated by the harmonic theory of Allen and Feldman, in r²SCAN+rVV10 without spin, by our plane-wave PAW DFT code. That relaxed the cell's atoms again at its volume, to 0.003 eV/Å, and found its force constants by perturbation theory, at 500 eV and Γ. They were interpolated to 4×4×4 wavevectors, with the long-ranged forces of the Born charges. A mode's diffusivity sums its couplings to the others by the heat flux, and we gave that sum's delta function a Gaussian's standard deviation of 1.1 meV, which is four spacings of the lower half of the modes. The modes have Bose–Einstein statistics, and the structure is frozen at every temperature. Anharmonicity, the long free paths of sound waves, any electrons' heat and a film's interfaces are left out.", "known_error": "It usually reads low, and it failed its check on films. For about 55 bulk oxide glasses at room temperature, it gave a median 0.8 of the measured value, and 0.65 to 1.1 for eight in ten. About a quarter of those were measured as diffusivities, which we multiplied by our own heat capacities. For 19 oxide and nitride films the median was 0.8 too, but that range was 0.5 to 1.6, and it predicted the changes between one laboratory's films no better than assuming none. In–Zn and In–Ga–Zn oxides read 0.45 to 0.75, and no oxide of Hf or Zr could be checked. Other temperatures are nearly unchecked, and the cold values can be much lower still, as Si₃N₄'s was at 100 K.", "at_300_k_w_per_m_k": 0.928, "along_x_y_and_z_at_300_k_w_per_m_k": [0.973, 0.924, 0.887], "by_temperature_w_per_m_k": {"100 K": 0.44, "150 K": 0.621, "200 K": 0.758, "250 K": 0.857, "300 K": 0.928, "400 K": 1.02, "500 K": 1.07, "600 K": 1.1}}, "dielectric_response": {"method": "Perturbation theory in r²SCAN+rVV10 by our DFT code, on a shifted 2×2×2 mesh, with the ions' part from the harmonic modes at Γ. One soft mode can dominate that part in a cell.", "known_error": "These weren't themselves checked against measurements. In 356 oxide cells both constants were a median 2% above those of a method in VASP, whose static constant erred by about 25% against measured oxides. That one was 1.6 to 1.8 times too high for five of nine films with much La or Zr, and only 0.4 to 0.6 of the four highest measured constants, those of Nb₂O₅, SrTa₂O₆, LaLuO₃ and a bismuth borate.", "electronic_dielectric_constant": 4.66, "static_dielectric_constant": 25.9, "mean_born_charges_e": {"Hf": 5.16, "Nb": 6.04, "O": -2.56, "Zr": 5.22}}, "run_times": ["r²SCAN+rVV10 relaxation, perturbation theory with a field and Allen–Feldman sums in our DFT code (101 atoms): 803 s on 16 vCPUs (AMD EPYC)."]}